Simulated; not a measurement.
{"formula": "InAs", "space_group": "F-43m", "property": "the optical frequencies, with the atoms that move in each", "method": {"name": "lattice dynamics at Γ, starting from the crystal as relaxed in SCAN", "program": "VASP 6.6.1", "run_in": "SCAN", "as_run": ["VASP calculated the vibrations at Γ from displacements in SCAN, for the relaxed crystal."], "in_general": "The harmonic frequencies at the zone centre of the primitive cell are calculated in the ground state's own method and magnetic order, for a metal or an insulator. They leave out the longitudinal shift, anharmonicity and the rest of the zone, so they can't show that a crystal is stable. Against 15 or more crystals' measurements, r²SCAN's and HSE06's highest frequency was typically 2 or 3% off, more if soft. Our DFT code gives the force constants, or VASP the forces on displaced atoms, from which our own scripts take them. The scripts impose the crystal's symmetry and the acoustic sum rule, and find the modes."}, "notes": ["VASP calculated the vibrations at Γ from displacements in SCAN, for the relaxed crystal."], "structure": {"cell": {"a": 6.098}, "sites": [["In", "4a", 0, 0, 0], ["As", "4c", 0.25, 0.25, 0.25]], "relaxed_in": "SCAN", "starting_structure": "a measured one from the Crystallography Open Database"}, "values": {"lowest_optical_vibration_at_Γ_in_cm⁻¹": 210, "highest_vibration_at_Γ_without_the_longitudinal_shift_in_cm⁻¹": 210}, "notes_on_the_results": {"notes": ["Optical vibrations at Γ in cm⁻¹: 210 (×3). Its kinetic energy is 61% As and 39% In.", "Each element's frequency in cm⁻¹, if one of its atoms moved in every primitive cell, all in step, with the other atoms held, as a root mean square over sites and directions: In 132 and As 163. The root mean square of all the frequencies at Γ, with the three acoustic ones as zero, is 148 cm⁻¹."]}, "run_times": {"this_calculation": ["VASP, SCAN forces in one displaced cell for Γ phonons, 4 runs (2 atoms, 15×15×15 k-mesh): 2.3 to 2.7 min each on 16 vCPUs (AMD EPYC), summing to 9.8 min."]}}